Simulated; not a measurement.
{"formula": "K2VCl4F2", "space_group": "C2/m", "property": "refractive index and optical absorption", "method": {"name": "r²SCAN+U+rVV10 by independent particles, moved to HSE06's gap, without excitons, local fields, phonons or spin–orbit coupling", "program": "dft", "known_error": "We have no test on magnets, and in our tests on 54 other crystals with direct gaps over 1.2 eV, it missed the refractive index measured below the gap by 3% on average."}, "notes": ["In a magnet one shift for all transitions is crude, and those within an ion's own shell, which colour many such crystals, are missing.", "The onsets share the error of HSE06's gap. In our tests on 44 magnetic insulators of 3d metals, HSE06 missed the measured gap, mostly an edge of absorption, by 0.7 eV on average, and was usually too wide.", "The remaining notes are on the crystal's structure and ground state.", "In our tests on five chlorides and bromides, the gap in r²SCAN with a U was up to 1.5 eV too narrow. We have tested no fluoride, whose gap may be several eV too narrow.", "r²SCAN+U+rVV10 can choose the wrong magnetic order, or give one to a crystal that really has none.", "A U can give moments to a compound with one d electron that really has none, as it does the metal SrVO₃, and VO₂, whose ions really pair."], "values": {"refractive_index_at_long_wavelengths": 1.75, "electronic_permittivity": 3.07, "refractive_index_at_589_nm": 1.8, "refractive_index_at_589_nm_by_polarisation": {"nearly perpendicular to the bc plane": 1.72, "at 4° from b": 1.83, "at 9° from c": 1.84}, "birefringence_at_long_wavelengths": 0.092, "birefringence_at_589_nm": 0.114, "abbe_number": 21, "onset_of_direct_absorption_at_1_per_μm_eV": 3.64, "onset_above_band_gap_eV": 0.63, "onset_of_direct_absorption_at_10_per_μm_eV": 3.95, "direct_absorption_at_589_nm_per_μm": 0, "efficiency_of_an_ideal_solar_cell_0.5_μm_thick_by_direct_absorption_percent": 0.9}, "structure": {"cell": {"a": 10.839, "b": 6.927, "c": 6.856, "beta": 129.04}, "sites": [["K", "4i", 0.2509, 0, 0.7885], ["V", "2a", 0, 0, 0], ["Cl", "8j", 0.0263, 0.2401, 0.2664], ["F", "4i", 0.2084, 0, 0.1664]], "relaxed_in": "r²SCAN+U+rVV10 (U = 1 eV on V)", "starting_structure": "a calculated one, made by putting other elements into a structure from the Materials Project or the Crystallography Open Database and relaxing it with the learned potential PET-OMat"}, "ground_state": {"method": "r²SCAN+U+rVV10", "program": "dft", "energy_above_hull_meV_per_atom": 0, "magnetic_order": "antiferromagnetic"}, "notes_on_the_results": {"notes": ["Every transition is moved up by 1.29 eV, which makes the least direct gap 3.02 eV, as in HSE06. That is also its band gap.", "The transition across r²SCAN+U+rVV10's least direct gap is forbidden or nearly so: its Kane energy 2|p|²/m is under 0.01 eV. The first transition at that point whose mean Kane energy is 1 eV or more lies 2.95 eV higher.", "Direct absorption that is under 1 per μm, but can still matter in a thick piece, begins at the least direct gap of 3.02 eV.", "Some polarisation reaches 1 per μm at 3.60 eV, and at 3.77 eV all of them do, a spread of 0.17 eV. The first polarisation lies at 9° from a and the last at 51° from b, 80° apart.", "Up to 10 eV, the mean ε₂, smoothed by 0.1 eV, has 6 peaks, of which the lowest in energy and the most prominent are 1.1 at 4.0 eV, 3.1 at 5.8 eV, 3.4 at 7.0 eV and 1.9 at 7.7 eV.", "Sunlight (AM1.5G) offers 1.8 mA/cm² above the band gap of 3.02 eV, of which a film 500 nm thick on a mirror, with no reflection at its front, absorbs 0.4. With only the radiative loss of a perfect absorber with that gap, a film's efficiency would be 0.9%."]}, "run_times": {"this_property": ["HSE06 single point with band energies (18 atoms, 24 k-points, bands at 6 k-points, spin-polarised): 47 s on 16 vCPUs (Intel Xeon).", "r²SCAN+U+rVV10 single point with independent-particle optics (18 atoms, 96 k-points, 24-point k-mesh for the optics, 158 bands, k·p interpolation between the k-points, spin-polarised): 73 s on 16 vCPUs (Intel Xeon).", "r²SCAN+U+rVV10 single point with independent-particle optics (18 atoms, 96 k-points, 1 k-point for the optics, 41 empty bands, spin-polarised): 57 s on 16 vCPUs (Intel Xeon).", "Together these used 47 vCPU-minutes."]}}